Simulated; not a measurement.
{"formula": "Ge3N4", "space_group": "Fd-3m", "property": "the gap in a hybrid made for molecules, with unscreened exchange at long range", "method": {"name": "a long-range corrected hybrid, starting from the crystal as relaxed in r²SCAN", "program": "dft", "settings": {"hybrid": "LC-wPBE"}, "run_in": "LC-ωPBE", "as_run": ["The DFT code calculated the crystal as relaxed in r²SCAN, with no atom moved, in LC-ωPBE, which has no exact exchange at short range and 100% at long range, on PBE."], "in_general": "CAM-B3LYP (Yanai et al., 2004) and LC-ωPBE (Vydrov and Scuseria, 2006) lack a crystal's screening. Spin–orbit coupling and zero-point motion are left out. Allowing for those, in our tests CAM-B3LYP's gaps were 1 to 3 eV too wide in semiconductors and main-group oxides, and LC-ωPBE's 4 to 5, reaching 5 and 7 with partly filled d shells. CAM-B3LYP was within about 1 eV in alkali halides and alkaline-earth fluorides. The DFT code gives the levels and the moments. Our own scripts find the band edges, taking levels between the k-mesh's points from a like hybrid of shorter range."}, "notes": ["The DFT code calculated the crystal as relaxed in r²SCAN, with no atom moved, in LC-ωPBE, which has no exact exchange at short range and 100% at long range, on PBE."], "structure": {"origin_choice": 2, "cell": {"a": 8.215}, "sites": [["Ge", "8a", 0.125, 0.125, 0.125], ["Ge", "16d", 0.5, 0.5, 0.5], ["N", "32e", 0.2581, 0.2581, 0.2581]], "relaxed_in": "r²SCAN", "starting_structure": "a calculated one from the Materials Project"}, "values": {"band_gap_by_LC-ωPBE_in_eV": 8.5}, "notes_on_the_results": {"notes": ["Band gap (LC-ωPBE): 8.50 eV, indirect, from a point near k = (0.56, 0.56, 0) to Γ. The least direct gap is 8.60 eV, at Γ. r²SCAN's own gap is 2.68 eV, and its least direct gap is 2.71 eV. Here k is in the reciprocal axes of the conventional cell."]}, "run_times": {"this_calculation": ["LC-ωPBE single point (14 atoms, 4×4×4 k-mesh): 13 s on 16 vCPUs (AMD EPYC).", "The DFT code, double-range-separated hybrid single point with band energies (14 atoms, 4×4×4 k-mesh, bands at 1 k-point): 15 s on 16 vCPUs (AMD EPYC).", "Together these used 7.5 vCPU-minutes."]}}